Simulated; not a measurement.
{"formula": "La2Ni4InSi3", "space_group": "P-4m2", "property": "relaxed structure and formation energy", "method": {"name": "r²SCAN", "program": "dft", "known_error": "On alloys and other crystals with few anions or none in our tests, it missed measured formation enthalpies by 0.05 eV per atom and volumes by 1.5% on average. Its competing phases and elements may have used any of our builds. Put on one zero, their energies agreed within 0.13 meV per atom in nine of ten, but about one magnetic run in fifty ended in another state."}, "notes": ["A learned potential took the relaxation's first steps, and DFT finished it. No distortion of lower symmetry was looked for, except any that an order of spins or orbitals brings, so the crystal may be unstable against one.", "The hull is built from a list of measured and predicted phases of these elements, in the same method. Most of those were relaxed by a learned potential and then loosely by DFT, which in a few left the potential's cell as it was.", "In our tests the cohesive energies of 22 transition metals missed by 0.4 eV per atom on average, and a compound carries its elements' errors in proportion.", "The states at the Fermi level are averaged over about 0.1 eV.", "A label such as Ni1 counts that element's sites, in the structure's order.", "Our list of phases has no other structure of this formula, so none was compared."], "structure": {"cell": {"a": 4.167, "c": 9.844}, "sites": [["La", "2g", 0, 0.5, 0.2385], ["Ni", "1a", 0, 0, 0], ["Ni", "1b", 0.5, 0.5, 0], ["Ni", "2g", 0, 0.5, 0.6457], ["In", "1c", 0.5, 0.5, 0.5], ["Si", "1d", 0, 0, 0.5], ["Si", "2g", 0, 0.5, 0.8844]], "relaxed_in": "r²SCAN", "before_relaxation": {"source": "a guess, made by putting other elements into a known structure and scaling its cell", "space_group": "P-4m2", "cell": {"a": 4.178, "c": 9.838}, "sites": [["La", "2g", 0, 0.5, 0.2478], ["Ni", "1a", 0, 0, 0], ["Ni", "1b", 0.5, 0.5, 0], ["Ni", "2g", 0, 0.5, 0.6331], ["In", "1c", 0.5, 0.5, 0.5], ["Si", "1d", 0, 0, 0.5], ["Si", "2g", 0, 0.5, 0.8792]]}}, "values": {"formation_energy_eV_per_atom": -0.656, "energy_above_hull_meV_per_atom": 70, "cohesive_energy_eV_per_atom": 4.94, "band_gap_eV": 0.0, "states_at_fermi_level_per_eV_per_atom": 0.67, "unenhanced_sommerfeld_coefficient_mJ_per_K2_per_mol_of_atoms": 1.57, "density_g_per_cm3": 6.91, "volume_Å3_per_atom": 17.09, "magnetic_order": "none", "dimensions_of_bonding": 3, "is_polar": false, "nearest_neighbours_Å": {"Ni–Si": 2.35, "Ni–In": 2.53, "La–Ni": 3.14}, "neighbours": {"La": "8 Ni (4 at 3.14 and 4 at 3.16 Å), 6 Si (4 at 3.19 and 2 at 3.31 Å) and 2 In at 3.31 Å [1 more Si at 3.49 Å]", "Ni1 and Ni2": "4 Si at 2.37 Å, 4 Ni at 2.95 Å and 4 La at 3.14 Å", "Ni3": "3 Si (1 at 2.35 and 2 at 2.53 Å), 2 In at 2.53 Å and 4 La at 3.16 Å", "In": "4 Ni at 2.53 Å, 4 Si at 2.95 Å and 4 La at 3.31 Å [distorted cuboctahedron]", "Si1": "4 Ni at 2.53 Å, 4 In at 2.95 Å and 4 La at 3.31 Å [distorted cuboctahedron]", "Si2": "5 Ni (1 at 2.35 and 4 at 2.37 Å) and 4 La at 3.19 Å [1 more La at 3.49 Å]"}, "shortest_distances_of_other_pairs_Å": {"Si–Si": 3.72}, "lowest_mixture_of_other_formulas": [{"formula": "LaNi5Si3", "space_group": "Cmcm", "share_of_atoms": 0.396, "formation_energy_eV_per_atom": -0.698, "structure_is_from": "Alexandria"}, {"formula": "LaNi2Si2", "space_group": "I4/mmm", "share_of_atoms": 0.36, "formation_energy_eV_per_atom": -0.778, "structure_is_from": "the Materials Project"}, {"formula": "La3In5", "space_group": "Cmcm", "share_of_atoms": 0.16, "formation_energy_eV_per_atom": -0.686, "structure_is_by_analogy": true}, {"formula": "La2Ni3Si2", "space_group": "P2_1/c", "share_of_atoms": 0.084, "formation_energy_eV_per_atom": -0.709}], "energy_above_that_mixture_meV_per_atom": 70}, "notes_on_the_results": {"notes": ["The formation energy is relative to double hcp La, ferromagnetic fcc Ni, tetragonal In and diamond Si.", "No lower state came from starting with parallel or opposed spins. The first, coarse run had moments, which died in the relaxation."]}, "run_times": {"relaxation_and_ground_state": ["The learned potential PET-OMat, first guess at the structure, which DFT may not use (10 atoms): 10 s on 4 vCPUs (AMD EPYC).", "r²SCAN single point, 10 runs: from 13 s (10 atoms, 196 k-points, light settings) to 64 s (20 atoms, 98 k-points, spin-polarised, light settings) on 4 vCPUs (AMD EPYC), summing to 4.2 min.", "r²SCAN single point, 2 runs (20 atoms, spin-polarised, light settings): 25 s (108 k-points) and 38 s (128 k-points) on 16 vCPUs (AMD EPYC).", "r²SCAN relaxation, 2 runs (10 atoms, 256 k-points, spin-polarised, 5 steps): 17 to 22 s each on 16 vCPUs (AMD EPYC).", "r²SCAN single point with band energies (10 atoms, 256 k-points, bands at 144 k-points): 12 s on 16 vCPUs (AMD EPYC).", "Together these used 48 vCPU-minutes."]}}